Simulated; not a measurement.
{"formula": "MgFeV(P2O7)2", "space_group": "P1", "property": "orbital make-up of the electronic states", "method": {"name": "r²SCAN+U (U = 2.5 eV on Fe and 1 eV on V), with Löwdin's projections of the states", "program": "our DFT code", "known_error": "In our tests on eleven compounds of Cr to Ni, VASP's U, which acts on other orbitals than our DFT code's, gave the d states 1 to 9 points more of the valence edge, in one made the lowest empty state another band's, and moved the d states' centre up by up to 0.4 eV and the anion's p down by up to 0.6 in the five where those were compared, while another choice of orbitals often changes a share by 10 to 60% of itself."}, "notes": ["Our DFT code projects the states on free atoms' orbitals, made orthogonal by Löwdin's method, and our own script averages over energy, so counts and shares are approximate.", "A shell's centre is the mean energy of the middle 80% of its filled states, over all its element's atoms, and its marks are the means around their 10% and 90% points. Its count includes its share of the bonds, so a formally empty shell has one too.", "Energies are from the valence-band top, and states are counted down to −12 eV. A shell may have gaps between its marks, so its centre is a mean and needn't be a level. Weight in a distant band can pull a mark far out, and the centre too.", "The U lowers the filled states of the shell that it acts on and raises the empty ones, so these figures depend on its size.", "The shares of the highest filled and the lowest empty state are means over any states that are degenerate with them. Those within 0.3 eV can differ, since a flatter band nearby can outweigh that state.", "The rest of the states lies in shells that aren't named, such as most elements' outer s, or in no orbital, as between the atoms. Most metals' empty p shells aren't projected on, so their neighbours' counts and shares take in part of that weight.", "The remaining notes are on the crystal's structure and ground state.", "In our tests on oxides, the gap in r²SCAN with a U missed measured ones by 0.5 eV on average, and was about as often too wide as too narrow.", "r²SCAN+U can choose the wrong magnetic order, or give one to a crystal that really has none."], "caution": "Some of these results are doubtful; see the notes after them.", "values": {"filled_shells": {"Fe 3d": {"electrons_per_atom": 5.6, "centre_eV": -7.4, "lower_mark_eV": -9.3, "upper_mark_eV": -3.6}, "V 3d": {"electrons_per_atom": 3.0, "centre_eV": -2.17, "lower_mark_eV": -6.9, "upper_mark_eV": -0.1}, "P 3p": {"electrons_per_atom": 1.1, "centre_eV": -6.99, "lower_mark_eV": -10.4, "upper_mark_eV": -3.9}, "O 2p": {"electrons_per_atom": 5.1, "centre_eV": -4.64, "lower_mark_eV": -8.4, "upper_mark_eV": -2.3}}, "shares_within_0.3_eV_of_the_valence_band_top_percent": {"V 3d": 76, "O 2p": 20, "P 3p": 1, "Fe 3d": 1, "the rest": 3}, "shares_within_0.3_eV_of_the_conduction_band_bottom_percent": {"Fe 3d": 89, "O 2p": 8, "P 3p": 1, "V 3d": 1, "the rest": 1}, "shares_of_the_highest_filled_state_percent": {"V 3d": 71, "O 2p": 26, "Fe 3d": 1, "P 3p": 1, "the rest": 2}, "shares_of_the_lowest_empty_state_percent": {"Fe 3d": 92, "O 2p": 5, "P 3p": 1, "V 3d": 1, "the rest": 2}, "other_spins_edge_below_the_valence_band_top_eV": 1.67, "other_spins_edge_above_the_conduction_band_bottom_eV": 1.93, "top_and_bottom_have_opposite_spins": false}, "structure": {"cell": {"a": 4.85, "b": 6.878, "c": 8.245, "alpha": 90.44, "beta": 90.91, "gamma": 109.18}, "sites": [["Mg", "1a", -0.0012, 0.0039, -0.0023], ["Fe", "1a", 0.5796, 0.5604, 0.8564], ["V", "1a", 0.0235, 0.0294, 0.3794], ["P", "1a", 0.0252, 0.3906, 0.0886], ["P", "1a", 0.1947, 0.8153, 0.6845], ["P", "1a", 0.4203, 0.7914, 0.1873], ["P", "1a", 0.6094, 0.2113, 0.5907], ["O", "1a", 0.0719, 0.807, 0.516], ["O", "1a", 0.2034, 0.912, 0.1806], ["O", "1a", 0.202, 0.3418, 0.9485], ["O", "1a", 0.2371, 0.5541, 0.2097], ["O", "1a", 0.346, 0.6591, 0.7116], ["O", "1a", 0.4209, 0.2051, 0.4414], ["O", "1a", 0.4269, 0.0407, 0.7188], ["O", "1a", 0.5723, 0.8065, 0.0234], ["O", "1a", 0.6257, 0.8425, 0.3301], ["O", "1a", 0.6845, 0.4074, 0.6909], ["O", "1a", 0.7864, 0.4704, 0.0348], ["O", "1a", 0.8826, 0.1596, 0.5549], ["O", "1a", 0.9205, 0.1899, 0.1817], ["O", "1a", 0.9702, 0.8071, 0.8181]], "relaxed_in": "r²SCAN+U (U = 2.5 eV on Fe and 1 eV on V)", "starting_structure": "a calculated one from the Alexandria database"}, "ground_state": {"method": "r²SCAN+U", "program": "our DFT code", "energy_above_hull_meV_per_atom": 27, "magnetic_order": "ferrimagnetic"}, "notes_on_the_results": {"notes": ["What a shell has below the lowest energy that is counted, as in the 2s bands of N, O and F, is left out, so its count can be short. That limit may run through a band here, so the marks and centres of P 3p may depend on it.", "The remaining notes are on the crystal's structure and ground state.", "The electrons with a U may settle in several states, and this is the lowest that a search found in this cell."]}, "run_times": {"this_property": ["Our DFT code, r²SCAN+U single point with density of states (21 atoms, 72 k-points, 756-point k-mesh for the density of states, spin-polarised): 3.6 min on 16 vCPUs (AMD EPYC)."]}}